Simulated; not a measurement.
{"material": "amorphous SiO₂/largely crystalline HfO₂ with an oxide layer of 75% Tb and 25% Y", "family": "dipole layers between amorphous silica and largely crystalline hafnia", "design": {"dopant": "Tb", "codopant": "Y", "share": 25}, "added_cations_1e14_per_cm2": {"Tb": 5.44, "Y": 1.81}, "method": "Learned potentials made this structure. NEP89 quenched the two films, and PET-MAD relaxed them, and then, with every mass set to 25 u, melted the middle of the stack at 5000 K, held it at 3200 K for 4.5 ps, cooled it to 1400 K in 9 ps and then to 100 K, and relaxed it. r²SCAN in our DFT code at 500 eV (PAW, Γ point, dipole correction) then relaxed it for up to 12 steps, towards 0.12 eV/Å. Atoms tagged 0 stayed where the potentials put them, and those tagged 2 moved as one body. The undoped stacks' and crystalline oxides' values were calculated beforehand in our DFT code, with the same PAW files. A threshold shift is the vacuum step of a blank, which is the same stack with a layer of HfO₂, less this stack's. The learned potential is poor for open 4f shells, so it melted Y in place of Tb, and only the DFT relaxation tells the two apart. There Tb is trivalent, with its 4f electrons held in the core, so their levels are left out of the gap.", "check_against_measurements": "This method missed its check: for six elements, differences between mean shifts were 0.32 V off, where 0.25 was allowed and predicting no change gives 0.44. That supports a large change's direction, and not its size. The other quantities are unchecked. No measured shift was compared for Tb. Measured with Y alone, in other stacks: −0.14 V for 0.1 nm of its oxide, and −0.22 V for 0.7 nm (Zheng et al., IEEE Transactions on Electron Devices, 2022).", "limits": "There is no silicon channel, gate metal or fixed charge, and the layer was put at the interface by hand. The potentials have no explicit long-range electrostatics. PET-MAD's energies favour large dipoles more than r²SCAN's do, so it probably exaggerates differences between layers. The slab's free faces can set its gap. The melt's height is fixed by an assumed volume for each oxide, which the added thickness mostly repeats.", "note": "This is one small glass. Its step scatters from glass to glass by 0.6 to 1.2 V, depending on the layer, so only the mean of many is a prediction. A state's shares are as our DFT code divides it among the atoms, and another division would give other shares.", "caution": "Some of these results are doubtful; see the notes after them.", "zero_of_the_shifts": "The blank only adds HfO₂ to HfO₂, which should shift nothing, yet its vacuum step lies 0.26 ± 0.05 V from that of the stack with no layer, for an unknown cause. So the zero of these shifts is unsure by about that much, and those from the blank were mostly more negative than the measured ones.", "threshold_shift_of_all_cells_V": {"mean": -0.45, "standard_error": 0.07, "cells": 126, "mean_from_the_stack_with_no_layer": -0.193}, "r2SCAN": {"vacuum_step_hafnia_less_silica_eV": 0.289, "slab_gap_eV": 3.501, "highest_filled_state_shares": {"O": 0.95, "Si": 0.0, "Hf": 0.03, "Tb": 0.01, "Y": 0.01}, "lowest_empty_state_shares": {"O": 0.66, "Si": 0.32, "Hf": 0.0, "Tb": 0.02, "Y": 0.0}, "threshold_shift_V": -1.848, "largest_force_left_eV_per_angstrom": 0.047, "dopants": {"Tb": {"effective_coordination_number": 4.85, "oxygen_bond_angstrom": 2.244, "share_of_its_oxygens_on_Si": 0.33, "share_of_its_oxygens_on_Hf": 0.57}, "Y": {"effective_coordination_number": 5.61, "oxygen_bond_angstrom": 2.286, "share_of_its_oxygens_on_Si": 0.44, "share_of_its_oxygens_on_Hf": 0.33}}, "Si_O_Si_bridges": 44, "oxygens_on_one_Si": 8, "O_O_bonds": 0}, "structure_from_the_learned_potentials": {"cell_angstrom": [10.5, 10.5, 29.0], "elements": "O O Si O O O O Si Si O O Si O O O Si O O Si Si Si O O Si O O O Si O O Si Si O O O O O Si Si O O O Si Si O O Si O O Si O O O O O O O O O Si O Si Si O O O O Si Si O O Si O Hf O Hf O Hf Hf O O Hf Hf O O O O Hf O O O O O O O Hf O Hf O Hf O Hf O O Hf O O Hf O O O Hf O Hf O O O O O Hf O O O Hf O O O O Hf Hf O Hf Hf Hf O O O Hf O O O O O Hf Tb O O O O Tb O Tb O O Tb O O Tb O Y Tb O O Y", "tags": "01110100010100111001001000001100110001001010111011101010000110101111011111221112112122221122211211111212211122222222111112111212122112122221122211111111111111111111", "positions_angstrom": [[2.293, 9.936, 7.093], [0.164, 1.223, 11.313], [8.049, 9.106, 10.685], [2.56, 5.186, 10.823], [10.026, 10.475, 7.298], [0.711, 6.361, 12.3], [7.614, 9.796, 5.989], [3.198, 8.731, 6.498], [0.568, 2.601, 8.566], [3.123, 1.325, 12.071], [9.346, 1.275, 5.201], [2.484, 0.226, 13.127], [1.461, 1.271, 8.574], [9.196, 4.045, 5.332], [5.753, 2.219, 12.241], [6.698, 6.943, 9.403], [7.456, 0.059, 10.224], [6.15, 9.936, 8.145], [1.002, 10.329, 7.992], [7.275, 2.198, 12.987], [3.392, 6.002, 7.374], [3.493, 7.612, 7.651], [7.107, 3.475, 14.014], [0.441, 7.893, 5.698], [5.853, 1.203, 6.183], [0.282, 7.858, 7.34], [1.754, 5.787, 7.441], [6.083, 5.442, 6.64], [8.414, 2.548, 11.846], [4.906, 0.551, 10.36], [0.398, 6.431, 8.15], [9.341, 2.633, 6.122], [5.46, 7.762, 10.16], [4.061, 3.112, 10.433], [2.081, 8.043, 5.426], [0.166, 2.857, 7.024], [4.703, 9.292, 6.016], [3.086, 4.146, 9.666], [6.062, 10.117, 6.528], [10.09, 9.16, 5.117], [3.482, 3.196, 14.084], [6.029, 2.026, 8.644], [6.104, 7.226, 11.6], [9.2, 10.286, 5.893], [0.806, 9.626, 9.5], [1.647, 3.641, 9.14], [0.441, 10.122, 11.023], [9.614, 5.577, 7.554], [0.218, 3.942, 11.54], [4.448, 1.783, 11.308], [9.723, 2.701, 9.468], [6.267, 6.156, 8.083], [7.2, 8.449, 11.981], [4.55, 5.86, 6.173], [1.574, 0.978, 14.246], [10.116, 6.56, 5.186], [7.469, 5.895, 5.867], [5.995, 3.833, 6.644], [8.076, 2.392, 7.101], [6.155, 0.53, 9.341], [1.562, 9.75, 12.142], [9.087, 5.544, 5.978], [9.835, 2.608, 11.086], [3.85, 4.76, 8.344], [9.51, 9.358, 11.337], [3.748, 10.086, 13.911], [7.955, 8.027, 9.433], [0.94, 5.397, 11.071], [6.465, 2.39, 7.126], [7.663, 0.938, 13.922], [0.376, 6.205, 9.743], [0.708, 6.734, 13.902], [6.508, 4.676, 19.817], [7.944, 0.735, 19.628], [4.59, 0.648, 21.874], [8.082, 1.91, 23.453], [9.866, 2.39, 15.483], [1.126, 6.086, 19.607], [2.555, 3.224, 18.513], [6.328, 3.061, 23.882], [3.473, 7.869, 16.504], [6.383, 8.511, 18.777], [9.828, 4.496, 22.35], [1.022, 7.361, 17.566], [4.589, 5.898, 21.868], [9.835, 0.62, 23.827], [1.078, 0.653, 21.869], [4.584, 7.158, 23.45], [4.695, 9.61, 18.384], [6.332, 9.995, 20.266], [9.837, 8.311, 23.88], [8.085, 8.626, 22.066], [4.586, 8.625, 22.061], [2.788, 9.88, 20.125], [4.247, 1.929, 18.064], [4.582, 1.91, 23.453], [0.824, 2.009, 18.436], [4.623, 5.904, 19.641], [5.348, 6.915, 18.01], [6.005, 3.112, 18.164], [6.613, 8.097, 15.153], [1.079, 1.911, 23.451], [9.904, 7.337, 19.692], [1.079, 3.377, 22.06], [1.081, 7.161, 23.446], [2.809, 1.925, 20.103], [1.438, 4.882, 18.066], [7.913, 2.572, 15.914], [6.338, 0.62, 23.824], [4.582, 3.372, 22.058], [2.831, 5.868, 23.812], [9.834, 9.748, 22.353], [8.077, 5.904, 21.869], [2.83, 4.491, 22.348], [8.079, 3.376, 22.062], [1.073, 5.901, 21.866], [6.179, 1.933, 19.791], [2.812, 4.698, 20.227], [6.453, 7.227, 20.248], [9.767, 8.397, 17.856], [4.389, 4.454, 18.161], [2.832, 8.308, 23.878], [7.336, 4.254, 16.856], [4.477, 0.7, 19.73], [8.03, 7.069, 17.922], [6.332, 5.868, 23.826], [9.808, 4.822, 20.193], [6.332, 8.31, 23.883], [2.723, 8.855, 18.008], [6.337, 9.743, 22.355], [8.09, 0.653, 21.871], [1.148, 0.649, 19.822], [8.214, 6.014, 19.794], [6.33, 4.495, 22.352], [2.622, 0.003, 16.791], [9.829, 3.062, 23.88], [2.832, 0.619, 23.82], [8.083, 7.158, 23.454], [2.831, 3.06, 23.878], [2.944, 7.148, 19.399], [9.756, 0.097, 20.287], [1.084, 8.628, 22.056], [9.828, 5.869, 23.822], [2.835, 9.744, 22.353], [3.876, 1.483, 15.756], [0.751, 9.756, 18.356], [5.179, 6.71, 12.761], [4.656, 5.723, 15.251], [5.942, 2.113, 16.231], [8.372, 9.104, 14.39], [9.871, 7.58, 14.171], [5.021, 4.461, 13.585], [2.267, 2.906, 16.407], [0.793, 5.324, 14.784], [6.509, 6.238, 16.364], [8.076, 9.61, 18.452], [6.95, 6.03, 10.782], [0.58, 0.769, 16.531], [2.169, 7.325, 14.297], [2.423, 5.967, 16.316], [1.265, 3.217, 14.478], [9.579, 9.575, 16.169], [8.003, 1.912, 17.926], [4.288, 8.018, 14.512]]}, "structure_after_r2SCAN": {"cell_angstrom": [10.5, 10.5, 29.0], "elements": "O O Si O O O O Si Si O O Si O O O Si O O Si Si Si O O Si O O O Si O O Si Si O O O O O Si Si O O O Si Si O O Si O O Si O O O O O O O O O Si O Si Si O O O O Si Si O O Si O Hf O Hf O Hf Hf O O Hf Hf O O O O Hf O O O O O O O Hf O Hf O Hf O Hf O O Hf O O Hf O O O Hf O Hf O O O O O Hf O O O Hf O O O O Hf Hf O Hf Hf Hf O O O Hf O O O O O Hf Tb O O O O Tb O Tb O O Tb O O Tb O Y Tb O O Y", "tags": "01110100010100111001001000001100110001001010111011101010000110101111011111221112112122221122211211111212211122222222111112111212122112122221122211111111111111111111", "positions_angstrom": [[2.293, 9.936, 7.093], [0.049, 1.233, 11.241], [8.008, 9.131, 10.641], [2.523, 5.203, 10.808], [10.026, 10.475, 7.298], [0.618, 6.401, 12.239], [7.614, 9.796, 5.989], [3.198, 8.731, 6.498], [0.568, 2.601, 8.566], [2.992, 1.412, 11.914], [9.346, 1.275, 5.201], [2.34, 0.407, 13.045], [1.461, 1.271, 8.574], [9.196, 4.045, 5.332], [5.668, 2.263, 12.169], [6.665, 6.977, 9.386], [7.444, 0.096, 10.192], [6.15, 9.936, 8.145], [1.002, 10.329, 7.992], [7.181, 2.332, 12.887], [3.392, 6.002, 7.374], [3.493, 7.612, 7.651], [7.018, 3.661, 13.831], [0.441, 7.893, 5.698], [5.853, 1.203, 6.183], [0.282, 7.858, 7.34], [1.754, 5.787, 7.441], [6.083, 5.442, 6.64], [8.328, 2.646, 11.737], [4.858, 0.554, 10.334], [0.398, 6.431, 8.15], [9.341, 2.633, 6.122], [5.411, 7.841, 10.048], [4.063, 3.138, 10.351], [2.081, 8.043, 5.426], [0.166, 2.857, 7.024], [4.703, 9.292, 6.016], [3.058, 4.165, 9.655], [6.062, 10.117, 6.528], [10.09, 9.16, 5.117], [3.299, 3.39, 13.846], [6.029, 2.026, 8.644], [5.975, 7.34, 11.535], [9.2, 10.286, 5.893], [0.784, 9.623, 9.48], [1.632, 3.657, 9.116], [0.376, 10.141, 10.989], [9.614, 5.577, 7.554], [0.193, 3.95, 11.521], [4.382, 1.817, 11.252], [9.704, 2.75, 9.42], [6.267, 6.156, 8.083], [7.091, 8.539, 11.908], [4.55, 5.86, 6.173], [1.382, 1.204, 14.076], [10.116, 6.56, 5.186], [7.469, 5.895, 5.867], [5.995, 3.833, 6.644], [8.076, 2.392, 7.101], [6.123, 0.537, 9.339], [1.494, 9.823, 12.111], [9.087, 5.544, 5.978], [9.768, 2.643, 11.038], [3.85, 4.76, 8.344], [9.463, 9.358, 11.287], [3.611, 10.346, 13.867], [7.935, 8.04, 9.397], [0.901, 5.414, 11.056], [6.465, 2.39, 7.126], [7.556, 1.069, 13.798], [0.347, 6.21, 9.725], [0.525, 6.941, 13.796], [6.266, 4.994, 19.601], [7.717, 1.041, 19.448], [4.35, 0.984, 21.671], [7.842, 2.246, 23.25], [9.682, 2.679, 15.28], [0.879, 6.392, 19.419], [2.326, 3.523, 18.324], [6.088, 3.397, 23.679], [3.245, 8.154, 16.341], [6.155, 8.831, 18.594], [9.588, 4.831, 22.148], [0.791, 7.645, 17.442], [4.349, 6.233, 21.666], [9.595, 0.955, 23.624], [0.838, 0.989, 21.666], [4.344, 7.493, 23.247], [4.469, 9.926, 18.192], [6.098, 10.322, 20.062], [9.597, 8.646, 23.677], [7.845, 8.962, 21.864], [4.346, 8.96, 21.858], [2.558, 10.202, 19.916], [4.046, 2.249, 17.871], [4.342, 2.246, 23.25], [0.608, 2.307, 18.219], [4.378, 6.232, 19.459], [5.108, 7.242, 17.836], [5.772, 3.458, 17.998], [6.375, 8.346, 14.974], [0.839, 2.246, 23.249], [9.653, 7.65, 19.538], [0.838, 3.713, 21.857], [0.841, 7.496, 23.244], [2.585, 2.24, 19.904], [1.19, 5.165, 17.895], [7.755, 2.897, 15.815], [6.098, 0.955, 23.622], [4.341, 3.707, 21.855], [2.591, 6.204, 23.609], [9.594, 10.083, 22.15], [7.837, 6.239, 21.667], [2.59, 4.826, 22.145], [7.839, 3.712, 21.859], [0.833, 6.237, 21.664], [5.96, 2.255, 19.59], [2.578, 5.013, 20.025], [6.208, 7.549, 20.068], [9.543, 8.696, 17.715], [4.151, 4.787, 17.954], [2.592, 8.644, 23.675], [7.185, 4.575, 16.729], [4.254, 1.02, 19.533], [7.794, 7.391, 17.751], [6.092, 6.204, 23.623], [9.563, 5.131, 19.986], [6.092, 8.645, 23.68], [2.495, 9.159, 17.842], [6.097, 10.079, 22.153], [7.85, 0.988, 21.668], [0.915, 0.963, 19.623], [7.977, 6.33, 19.607], [6.09, 4.83, 22.15], [2.412, 0.305, 16.64], [9.589, 3.397, 23.677], [2.592, 0.954, 23.617], [7.843, 7.493, 23.251], [2.591, 3.395, 23.675], [2.715, 7.458, 19.219], [9.525, 0.393, 20.083], [0.844, 8.963, 21.853], [9.588, 6.205, 23.619], [2.595, 10.079, 22.15], [3.695, 1.765, 15.594], [0.521, 10.056, 18.172], [4.979, 6.878, 12.647], [4.42, 5.942, 15.121], [5.748, 2.51, 16.021], [8.168, 9.325, 14.241], [9.668, 7.77, 13.946], [4.898, 4.636, 13.508], [2.085, 3.214, 16.201], [0.601, 5.587, 14.74], [6.287, 6.528, 16.229], [7.847, 9.928, 18.255], [6.84, 6.104, 10.791], [0.366, 1.029, 16.325], [1.963, 7.585, 14.148], [2.23, 6.227, 16.211], [1.064, 3.488, 14.282], [9.389, 9.802, 15.986], [7.814, 2.193, 17.744], [4.072, 8.241, 14.377]]}, "notes_on_the_results": {"known_limit": "Where our DFT code holds a lanthanide's 4f shell in the core, it uses pslibrary's PAW files with an added f projector. That projector was set by agreement with VASP, so a repeat in VASP isn't wholly independent. "}, "run_times": ["melt and quench of 2 cells with the learned potential PET-MAD, 64 runs (164 atoms): 2,499 to 4,549 s each on 4 vCPUs (AMD EPYC, Intel Xeon).", "r²SCAN relaxation in our DFT code, 127 runs (164 atoms): 147 to 1,082 s each on 16 vCPUs (AMD EPYC, Intel Xeon).", "HSE06 single point in our DFT code, 4 runs (164 atoms): 562 to 1,181 s each on 16 vCPUs (AMD EPYC, Intel Xeon)."]}